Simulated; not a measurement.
{"formula": "Zr2Ga3", "space_group": "Fdd2", "property": "dilute substitutional solute", "of": {"solute": "Si"}, "method": {"name": "r²SCAN supercell, relaxed in a fixed cell and corrected for its strain", "program": "dft", "known_error": "In pure non-magnetic metals, plain r²SCAN missed 22 measured heats of solution by 0.13 eV on average and up to 0.5, 32 changes of volume by 0.6 Å³ and up to 3.8, with transition metals' the worst, and 18 bindings with a vacancy by 0.07 eV and up to 0.2, and all three heats at saturation were 0.3 to 0.7 eV too high; no compound was checked."}, "notes": ["One atom of Si took the place of one of Ga or Zr in a supercell of 60 atoms that repeats every 9.5 Å, and the atoms were relaxed in the fixed cell. Each of three unlike sites was calculated.", "An element's sites are numbered in the order in which the structure lists them."], "values": {"replaces": "Ga", "site": ["Ga", "16b", 0.0703, 0.1169, 0.5093], "heat_of_solution_from_its_element_eV": -0.76, "chemical_potential_of_the_replaced_atom_for_that_heat_from_its_element_eV": -0.53, "heat_of_solution_at_saturation_eV": 0.34, "change_of_volume_Å3_per_solute_atom": -2.8}, "structure": {"cell": {"a": 9.459, "b": 13.804, "c": 5.497}, "sites": [["Zr", "16b", 0.0714, 0.198, 0], ["Ga", "8a", 0, 0, 0.1412], ["Ga", "16b", 0.0703, 0.1169, 0.5093]], "relaxed_in": "r²SCAN", "starting_structure": "a calculated one from the Materials Project"}, "ground_state": {"method": "r²SCAN", "program": "dft", "energy_above_hull_meV_per_atom": 0, "magnetic_order": "none"}, "notes_on_the_results": {"notes": ["Its heat of solution on Ga2 is −0.76 eV, counted from Si (space group Fd-3m), so dissolving it gives off heat. That is for the growth of the host that favours the solute most, with a chemical potential, counted from the element at 0 K, of −0.53 eV for Ga, in equilibrium with solid ZrGa from the Materials Project. The heat would be −0.55 eV on Ga1 and 2.41 eV on Zr, in the growth that favours each. So those differences needn't be site preferences. The Si prefers the site of Ga2 to that of Zr by 3.27 eV where the host is grown poorest in Ga, and the site of Ga2 to that of Zr by 3.11 eV where it is poorest in Zr. At saturation the heat on Ga2 is 0.34 eV, with chemical potentials, counted from the elements at 0 K, of −1.05 eV for Si and −0.47 eV for Ga, in equilibrium with solid Zr₃Ga₅ from the Materials Project and solid Zr₂GaSi from Alexandria. That heat depends on how stable solid Zr₂GaSi really is, for which only a predicted structure was used. The higher the heat at saturation, the less dissolves.", "With the Si on Ga2, relaxing moves the nearest atoms: 4 Ga by 0.01 Å outwards; 6 Zr by 0.04 Å inwards. The Si ends 0.04 Å off the site, and as nearest neighbours has 4 Ga at 2.56 to 2.76 Å and 6 Zr at 2.83 to 2.95 Å. By the cell's stress and the host's bulk modulus, each atom of Si would shrink the crystal by 2.8 Å³, or 16% of a mean atom's volume. This state has no moments, and no run started with one on the solute.", "On Ga1 the Si would change the volume by −2.8 Å³, and has 4 Ga at 2.58 to 2.68 Å and 4 Zr at 2.76 to 2.85 Å. On Zr it would change the volume by +1.8 Å³, ends 0.93 Å off the site, and has 3 Ga at 2.49 to 2.55 Å and 2 Zr at 2.81 to 2.88 Å.", "No site between the atoms was calculated. Each cell was relaxed again after the Si had been pushed 0.3 Å off its place, so that no symmetry could hold it. That gained no more than 0.02 eV. A lower form may still have been missed. Zero-point motion and the entropy of vibrations are left out."]}, "run_times": {"this_property": ["Choice of a supercell: 3 s on 16 vCPUs (AMD EPYC).", "r²SCAN single point, 9 runs: from 13 s (10 atoms, 864 k-points) to 5.2 min (60 atoms, 144 k-points) on 16 vCPUs, summing to 20 min.", "r²SCAN relaxation in a fixed cell, 9 runs (60 atoms, 3×3×3 k-mesh): from 50 s (4 steps) to 2.5 min (9 steps) on 16 vCPUs (AMD EPYC), summing to 15 min.", "Together these used 9.2 vCPU-hours.", "Its runs, timed or not, include those on the perfect crystal, but not any shared ones behind its elements' energies and its competing phases."]}}